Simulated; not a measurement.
{"formula": "BaSbO2F", "space_group": "Cmcm", "property": "electric field gradients and quadrupole couplings", "method": {"name": "r²SCAN", "program": "dft", "known_error": "In our tests on 74 crystals, 83 quadrupole couplings of various elements lay typically 10% from the measured ones, and within 25% four times in five, though small ones can be far off."}, "notes": ["The gradients are for atoms at rest. Vzz is the tensor's principal value of largest size. A coupling is the size of eQVzz/h, for the isotope's tabulated quadrupole moment Q (Stone, IAEA, INDC(NDS)-0833, 2021).", "Spin–orbit coupling is left out, which can move the gradients at and beside Sb. In our tests it moved some heavy elements' by next to nothing, and Bi's in Bi₂Se₃ by over half.", "The remaining notes are on the crystal's structure and ground state.", "The gap in r²SCAN is typically 20 to 30% too narrow, by our tests."], "structure": {"cell": {"a": 5.56, "b": 12.583, "c": 5.328}, "sites": [["Ba", "4c", 0, 0.1456, 0.25], ["Sb", "4c", 0, 0.4282, 0.25], ["O", "8e", 0.2735, 0, 0], ["F", "4c", 0, 0.7573, 0.25]], "relaxed_in": "r²SCAN", "starting_structure": "a calculated one from the Open Quantum Materials Database"}, "values": {"sites": {"Ba": {"Vzz_1e21_V_per_m2": -7.47, "asymmetry": 0.48, "isotope": "137Ba", "quadrupole_coupling_size_MHz": 42.7, "highest_NQR_line_MHz": 22.1}, "Sb": {"Vzz_1e21_V_per_m2": -34.6, "asymmetry": 0.22, "Vzz_axis": "along b", "isotope": "121Sb", "quadrupole_coupling_size_MHz": 455, "highest_NQR_line_MHz": 135}, "O": {"Vzz_1e21_V_per_m2": 6.88, "asymmetry": 0.6, "isotope": "17O", "quadrupole_coupling_size_MHz": 4.26, "highest_NQR_line_MHz": 1.2}, "F": {"Vzz_1e21_V_per_m2": -0.7, "asymmetry": 0.34}}}, "ground_state": {"method": "r²SCAN", "program": "dft", "energy_above_hull_meV_per_atom": 86, "magnetic_order": "none"}, "notes_on_the_results": {"notes": ["By Löwdin's projections, Sb's p orbital along the axis of Vzz holds 0.93 electrons, and the two across it 0.54 each on average. These counts move charge from anions to cations, so they compare only between sites with like neighbours, and to about 0.03 electron. In our tests such counts followed large changes of a gradient, but not always those of about 10%."]}, "run_times": {"this_property": ["r²SCAN single point with electric field gradients (10 atoms, 200 k-points): 10 s on 4 vCPUs (AMD EPYC).", "r²SCAN single point (10 atoms, 200 k-points): 20 s on 4 vCPUs (AMD EPYC).", "Together these used 2.0 vCPU-minutes."]}}